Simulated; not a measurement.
{"formula": "SrRhCuSb2", "space_group": "P4/nmm", "property": "electric field gradients and quadrupole couplings", "method": {"name": "r²SCAN", "program": "dft", "known_error": "In our tests on 74 crystals, 83 quadrupole couplings of various elements lay typically 10% from the measured ones, and within 25% four times in five, though small ones can be far off."}, "notes": ["Spin–orbit coupling is left out, which can move the gradients at and beside Sb. In our tests it moved some heavy elements' by next to nothing, and Bi's in Bi₂Se₃ by over half."], "caution": "Some of these results are doubtful; see the notes after them.", "structure": {"origin_choice": 2, "cell": {"a": 4.633, "c": 10.402}, "sites": [["Sr", "2c", 0.25, 0.25, 0.2433], ["Rh", "2a", 0.75, 0.25, 0], ["Cu", "2c", 0.25, 0.25, 0.6283], ["Sb", "2b", 0.75, 0.25, 0.5], ["Sb", "2c", 0.25, 0.25, 0.8767]], "relaxed_in": "r²SCAN", "starting_structure": "a calculated one from the Open Quantum Materials Database"}, "values": {"sites": null}, "ground_state": {"method": "r²SCAN", "program": "dft", "energy_above_hull_meV_per_atom": 106, "magnetic_order": "none"}, "notes_on_the_results": {"notes": ["The gradients are for atoms at rest. Vzz is the tensor's principal value of largest size, in 10²¹ V/m², and η its asymmetry. C_Q is the size of eQVzz/h, for ⁶³Cu, which has spin 3/2 and Q = −220 mb (Stone, IAEA, INDC(NDS)-0833, 2021). A site's number counts its element's sites in the structure's order. None is given as a value, since a gradient at Cu didn't settle.", "The gradient at Cu didn't settle, since its Vzz of about −0.27 changes by 0.13 on a coarser mesh of k-points.", "Vzz at other sites: Sr −0.68, Rh −0.03, Sb1 −23.7, Sb2 −0.03. Vzz at Rh is unsure, since it changes much with the k-points.", "At another element's site that isn't called unsure, a coarser mesh of k-points may change the gradient by up to a quarter, or by 0.04 × 10²¹ V/m² where it is small."]}, "run_times": {"this_property": ["r²SCAN single point with electric field gradients (10 atoms, 1,800 k-points): 25 s on 16 vCPUs (Intel Xeon).", "r²SCAN single point with electric field gradients (10 atoms, 800 k-points): 50 s on 4 vCPUs (Intel Xeon).", "Together these used 10 vCPU-minutes."]}}